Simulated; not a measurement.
{"formula": "Rb2TaBr4Cl2", "space_group": "C2/m", "property": "Bader charges", "method": {"name": "r²SCAN+rVV10, with Bader's analysis of the density", "program": "our DFT code", "known_error": "In our tests on over 100 crystals, our DFT code's and VASP's mean charges of an element differed by 0.01 e in the median, and by about 0.3 e at most, in perchlorates, where our DFT code's match a calculation with all the electrons."}, "notes": ["A Bader charge is not an oxidation state: in a salt it's usually smaller, and in an alloy it also counts how the atoms share the space.", "Our own script averages the atoms' charges, and gives any maximum of the density on a bond between two like atoms of a non-metal or metalloid to those atoms.", "The values leave out spin–orbit coupling.", "The remaining notes are on the crystal's structure and ground state.", "Without a U, the gap in r²SCAN+rVV10 of a compound with moments on an open d shell can be several times too narrow.", "The magnetic orders were compared without spin–orbit coupling, which is strong on Ta, and can change which is lowest.", "r²SCAN+rVV10 can choose the wrong magnetic order, or give one to a crystal that really has none."], "structure": {"cell": {"a": 12.108, "b": 7.486, "c": 6.042, "beta": 94.01}, "sites": [["Rb", "4i", 0.3429, 0, 0.7276], ["Ta", "2a", 0, 0, 0], ["Br", "8j", 0.0973, 0.2481, 0.7838], ["Cl", "4i", 0.1497, 0, 0.2704]], "relaxed_in": "r²SCAN+rVV10", "starting_structure": "a calculated one from the Alexandria database"}, "values": {"mean_charges_e": {"Rb": 0.87, "Ta": 2.14, "Br": -0.65, "Cl": -0.64}, "mean_basin_volumes_Å3": {"Rb": 28.1, "Ta": 13.1, "Br": 36.0, "Cl": 30.0}}, "ground_state": {"method": "r²SCAN+rVV10", "program": "our DFT code", "energy_above_hull_meV_per_atom": 11, "magnetic_order": "antiferromagnetic"}, "run_times": {"this_property": ["Our DFT code, r²SCAN+rVV10 single point with Bader charges (18 atoms, 108 k-points, spin-polarised): 2.5 min on 16 vCPUs (Intel Xeon)."]}}